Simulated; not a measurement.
{"formula": "C19H20O", "space_group": "Cmc2_1", "property": "point defect", "of": {"defect": "N on O's site"}, "method": {"name": "r²SCAN+rVV10 supercell at one k-point, searched from several starting structures in PBEsol, corrected for its size, and set against HSE06's band edges", "program": "VASP 6.6.1, with our DFT code for the band edges and the permittivity, and pydefect 0.10.1 for the correction", "known_error": "Twenty-four acceptors' levels were 0.26 eV from measured ones on average, and mostly too deep; formation energies were 0.5 eV off for Schottky and Frenkel pairs, nearly all in halides, and a like calculation of neutral oxygen vacancies was 0.8 eV off."}, "notes": ["Charges from +1 to −1 were calculated, in a supercell of 160 atoms whose images lie 12.3 Å apart. There, at one mean-value k-point, away from Γ, VASP relaxed ten defect structures with PBEsol, and then, with r²SCAN+rVV10, the best at each charge that the defect held. A relaxation stops, often at its first step in the second functional, once it is predicted to gain under 4 meV more in the first or 8 meV in the second, and that gain is counted. One that runs out of steps may have up to 50 meV left. The size correction (after Kumagai and Oba) uses a static permittivity of 2.7 to 3.9 by axis.", "Only the nearest neighbours are listed, so longer bonds may be left out.", "The remaining notes are on the crystal's structure and ground state.", "In a crystal of molecules, the gap in r²SCAN+rVV10 was typically 35 to 45% narrower than by G₀W₀ in our tests."], "caution": "Some of these results are doubtful; see the notes after them.", "structure": {"cell": {"a": 13.526, "b": 14.812, "c": 7.113}, "sites": [["C", "4a", 0, 0.1376, 0], ["C", "4a", 0, 0.1933, 0.1802], ["C", "4a", 0, 0.1878, 0.8101], ["C", "4a", 0, 0.2919, 0.7933], ["C", "4a", 0, 0.3194, 0.5855], ["C", "8b", 0.0538, 0.394, 0.0352], ["C", "8b", 0.087, 0.3336, 0.8963], ["C", "8b", 0.092, 0.0769, 1.0014], ["C", "8b", 0.1211, 0.4402, 0.1473], ["C", "8b", 0.1871, 0.3198, 0.8663], ["C", "8b", 0.2215, 0.4259, 0.1174], ["C", "8b", 0.2546, 0.3668, 0.9782], ["H", "4a", 0, 0.147, 0.2999], ["H", "4a", 0, 0.3929, 0.5741], ["H", "8b", 0.0654, 0.2358, 0.1929], ["H", "8b", 0.0653, 0.2931, 0.5145], ["H", "8b", 0.0926, 0.0324, 0.8796], ["H", "8b", 0.0897, 0.0349, 0.127], ["H", "8b", 0.0968, 0.4861, 0.2567], ["H", "8b", 0.1603, 0.1164, 1.0032], ["H", "8b", 0.1666, 0.1427, 0.4582], ["H", "8b", 0.2129, 0.2733, 0.7588], ["H", "8b", 0.2255, 0.0387, 0.704], ["O", "4a", 0, 0.1428, 0.6672]], "relaxed_in": "r²SCAN+rVV10", "starting_structure": "a measured one from the Crystallography Open Database"}, "values": {"stable_charges": null, "transition_levels": null, "formation_energy_with_fermi_level_at_valence_band_top_eV": null, "formation_energy_with_fermi_level_in_mid_gap_eV": null}, "ground_state": {"method": "r²SCAN+rVV10", "program": "our DFT code", "energy_above_hull_meV_per_atom": 128, "magnetic_order": "none"}, "notes_on_the_results": {"notes": ["The band edges are HSE06's, by our DFT code, 4.4 eV apart. Aligned by the mean electrostatic potential, HSE06's valence-band top lies 0.31 eV below r²SCAN+rVV10's, and its conduction-band bottom 0.36 eV above r²SCAN+rVV10's, whose gap is 3.71 eV with the supercell's settings. Unless it is said below, a deep level stays put while those edges move, so its depth changes by that edge's shift.", "The defect's levels aren't settled, since at a charge of +1 a run didn't finish or didn't settle.", "The study goes on without counting those runs of the defect, so none of the numbers below is settled. As the Fermi level rises through the gap, the defect's charge goes from 0 to −1. (0/−1) lies 3.21 eV above the valence-band top and 1.17 eV below the conduction-band bottom. But one of the defect's orbitals is on the border between those that move with their band edge and those that don't, which leaves its donor level (between 3.70 and 4.38 eV below the conduction-band bottom) unsettled. A missing state could only deepen the acceptor level.", "At a charge of −1, it has 1 C at 1.16 Å, where O had 1 C at 1.22 Å, and 5 H atoms have moved 0.8 to 1.0 Å off their sites. At a charge of 0, with one unpaired electron, it has 1 C at 1.16 Å, where O had 1 C at 1.22 Å, and 2 C atoms have moved 0.8 to 1.0 Å off their sites.", "Formation energy, not settled: 1.68 eV with the Fermi level in mid-gap (1.68 eV at the valence-band top and 0.51 eV at the conduction-band bottom), with chemical potentials, counted from the elements at 0 K, of −1.03 eV for N and −2.56 eV for O, in equilibrium with elemental C, N₂ gas at 1000 K and 1 bar, solid CH₄ from the Materials Project and solid H₂O from the Materials Project. By these energies the crystal can't form from H₂ and O₂ at 1000 K and 1 bar (−0.71 eV for H and −1.10 eV for O), so, of the growths that its competing phases allow, the one that needs the least of those gases is taken, whether or not it is the best. These energies put the crystal 128 meV per atom above its competing phases of other formulas, so it is taken as level with them, which narrows the chemical potentials' range or fixes them.", "At a charge of −1 the defect can capture a hole from the valence-band top, which frees 3.21 eV. Its luminescence isn't settled, since its levels aren't, so these numbers are only for information. The atoms then move, by 1.1 amu^½ Å in mass-weighted distance, and give 0.20 eV to phonons, so the emission peaks at 3.01 eV. Of that relaxation, 0.06 eV is the correction for the cell's size, mostly for the ions' polarisation beyond it. The motion and its forces are only those within the cell. By the forces that set off that motion, the phonons' mean energy is 138 meV, and so the Huang–Rhys factor is 1.4. That makes the band 0.39 eV wide at half its height in the cold, and 0.39 eV at 300 K. The two states' parabolas cross 11.5 eV up, which is the classical barrier to capture without light. Any error in HSE06's gap passes into these energies.", "At a charge of +1 at least one starting structure didn't settle, or rearranged the whole cell, and is left out.", "These further numbers aren't settled. A state at a charge of +1 isn't counted, since a carrier is too loosely held for this method to be trusted on its energy. If it is counted, then by r²SCAN+rVV10's own states, at +1, 0 and −1, (+1/0) lies 0.06 eV above the valence-band top. A carrier in a wide orbital is counted from its band edge there, and moves with it from r²SCAN to HSE06. The energy of so spread a hole depends on the cell. At its one k-point, the perfect crystal's highest filled level lies 0.00 eV below the valence-band top.", "The remaining notes are on the crystal's structure and ground state.", "Its volume ends 7% smaller than in the measured structure from which it began. The calculation leaves out thermal and zero-point expansion."]}, "run_times": {"this_property": ["Our DFT code, r²SCAN single point, 2 runs (80 atoms): 11 s (16 k-points) and 26 s (54 k-points) on 16 vCPUs (AMD EPYC).", "Our DFT code, r²SCAN single point with band energies, 3 runs (80 atoms): from 16 s (16 k-points, bands at 28 k-points) to 32 s (16 k-points, bands at 41 k-points) on 16 vCPUs, summing to 75 s.", "Our DFT code, HSE06 single point with band energies (80 atoms, 8 k-points, bands at 3 k-points): 2.8 min on 32 vCPUs (AMD EPYC).", "Our DFT code, r²SCAN DFPT Γ-point phonons, permittivity and Born charges with their ground state (80 atoms, 16 k-points, further k-points of its own for the field's response): 3.1 min on 16 vCPUs (AMD EPYC).", "pydefect, finite-size charge corrections, 10 runs: 2 to 4 s each on 4 vCPUs, summing to 24 s.", "Its runs, timed or not, include those on the perfect crystal, and any on an element, but not those behind its hull of competing phases."]}}